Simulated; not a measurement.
{"formula": "BaAl2Sn2", "space_group": "Pnma", "property": "electric field gradients and quadrupole couplings", "method": {"name": "r²SCAN", "program": "dft", "known_error": "In our tests on 74 crystals, 83 quadrupole couplings of various elements lay typically 10% from the measured ones, and within 25% four times in five, though small ones can be far off."}, "notes": ["The gradients are for atoms at rest. Vzz is the tensor's principal value of largest size. A coupling is the size of eQVzz/h, for the isotope's tabulated quadrupole moment Q (Stone, IAEA, INDC(NDS)-0833, 2021). A site's number counts its element's sites in the structure's order.", "Spin–orbit coupling is left out, which can move the gradients at and beside Sn. In our tests it moved some heavy elements' by next to nothing, and Bi's in Bi₂Se₃ by over half."], "caution": "Some of these results are doubtful; see the notes after them.", "structure": {"cell": {"a": 10.734, "b": 4.608, "c": 11.762}, "sites": [["Ba", "4c", 0.2456, 0.25, 0.1762], ["Al", "4c", 0.0445, 0.25, 0.8758], ["Al", "4c", 0.101, 0.25, 0.454], ["Sn", "4c", 0.3568, 0.25, 0.4601], ["Sn", "4c", 0.471, 0.25, 0.8438]], "relaxed_in": "r²SCAN", "starting_structure": "a guess, made by putting other elements into another crystal's structure, and relaxing or resizing it with learned potentials"}, "values": {"sites": {"Ba": {"Vzz_1e21_V_per_m2": 2.13, "asymmetry": 0.85, "isotope": "137Ba", "quadrupole_coupling_size_MHz": 12.2, "highest_NQR_line_MHz": 6.77}, "Al1": {"Vzz_1e21_V_per_m2": 0.85, "asymmetry": 0.99, "isotope": "27Al", "quadrupole_coupling_size_MHz": 3.02, "highest_NQR_line_MHz": 0.8}, "Al2": {"Vzz_1e21_V_per_m2": -0.62, "asymmetry": 0.44, "Vzz_axis": "at 71° to its shortest bond (to Sn)", "isotope": "27Al", "quadrupole_coupling_size_MHz": 2.19, "highest_NQR_line_MHz": 0.634}, "Sn1": {"Vzz_1e21_V_per_m2": 3.34, "asymmetry": 0.1}, "Sn2": {"Vzz_1e21_V_per_m2": 0.87, "asymmetry": 0.92}}}, "ground_state": {"method": "r²SCAN", "program": "dft", "energy_above_hull_meV_per_atom": 33, "magnetic_order": "none"}, "notes_on_the_results": {"notes": ["By Löwdin's projections, Al1's p orbital along the axis of Vzz holds 0.67 electrons, and the two across it 0.69 each on average; Al2's p orbital along the axis of Vzz holds 0.72 electrons, and the two across it 0.65 each on average. These counts move charge from anions to cations, so they compare only between sites with like neighbours, and to about 0.03 electron. In our tests an imbalance of under 0.2 electron followed the gradient poorly.", "At Ba, Sn1 and Sn2, a coarser mesh of k-points may change the gradient by up to a quarter, or by 0.04 × 10²¹ V/m² where it is small.", "Where the asymmetry is near 1, Vzz's sign and axis say little.", "The remaining notes are on the crystal's structure and ground state.", "Learned potentials relaxed some other structures of this formula and put them higher, and DFT didn't calculate them, so one may still be lower."]}, "run_times": {"this_property": ["r²SCAN single point with electric field gradients, 2 runs (20 atoms): 20 s (192 k-points) and 39 s (350 k-points) on 16 vCPUs (Intel Xeon).", "r²SCAN single point (20 atoms, 192 k-points): 45 s on 16 vCPUs (Intel Xeon).", "Together these used 28 vCPU-minutes."]}}